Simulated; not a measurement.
{"formula": "HfTiN2", "space_group": "P4/mmm", "property": "dilute substitutional solute", "of": {"solute": "Cu"}, "method": {"name": "r²SCAN supercell, relaxed in a fixed cell and corrected for its strain", "program": "dft", "known_error": "In pure non-magnetic metals, plain r²SCAN missed 22 measured heats of solution by 0.13 eV on average and up to 0.5, 32 changes of volume by 0.6 Å³ and up to 3.8, with transition metals' the worst, and 18 bindings with a vacancy by 0.07 eV and up to 0.2, and all three heats at saturation were 0.3 to 0.7 eV too high; no compound was checked."}, "notes": ["One atom of Cu took the place of one of Ti or Hf or N in a supercell of 68 atoms that repeats every 9.3 Å, and the atoms were relaxed in the fixed cell. Each of four unlike sites was calculated.", "No site between the atoms was calculated. Each relaxation kept its starting symmetry, so a lower form with less would have been missed. Zero-point motion and the entropy of vibrations are left out.", "An element's sites are numbered in the order in which the structure lists them.", "The values leave out spin–orbit coupling."], "structure": {"cell": {"a": 3.116, "c": 4.395}, "sites": [["Hf", "1a", 0, 0, 0], ["Ti", "1d", 0.5, 0.5, 0.5], ["N", "1b", 0, 0, 0.5], ["N", "1c", 0.5, 0.5, 0]], "relaxed_in": "r²SCAN", "starting_structure": "an ordered model of a disordered alloy, made by putting other elements into a structure from the Materials Project or the Crystallography Open Database and relaxing it with the learned potential PET-OMat"}, "values": {"replaces": "Ti", "heat_of_solution_from_its_element_eV": 1.39, "chemical_potential_of_the_replaced_atom_for_that_heat_from_its_element_eV": -2.13, "heat_of_solution_at_saturation_eV": 1.39, "change_of_volume_Å3_per_solute_atom": 1.0}, "ground_state": {"method": "r²SCAN", "program": "dft", "energy_above_hull_meV_per_atom": 46, "magnetic_order": "none"}, "notes_on_the_results": {"notes": ["Its heat of solution on Ti is 1.39 eV, counted from fcc Cu (space group Fm-3m). That is for the growth of the host that favours the solute most, with a chemical potential, counted from the element at 0 K, of −2.13 eV for Ti, in equilibrium with solid TiN from the Materials Project and solid Hf₁₁N₁₂ from OQMD. It would be 2.10 eV on Hf, 2.59 eV on N1 and 4.05 eV on N2, in the growth that favours each. So those differences aren't site preferences. In a growth in which the host is poorest in Ti, the Cu prefers the site of Ti to that of Hf by 0.71 eV. In a growth in which the host is poorest in Hf, the Cu prefers the site of Ti to that of Hf by 0.71 eV. In a growth in which the host is poorest in N, the Cu prefers the site of Ti to that of N1 by 0.04 eV. None of the compounds of Cu that were calculated would form first in that growth, so the heat at saturation is the same. The higher that is, the less dissolves. The host lies 46 meV per atom above its competing phases, which set the chemical potentials. Its own atoms' are on average that much higher, and one element's may be several times that, which would shift the heats.", "Relaxing moves the nearest atoms: 6 N by 0.09 Å outwards on average. By the cell's stress and the host's bulk modulus, each atom of Cu would swell the crystal by 1.0 Å³, or 9% of a mean atom's volume. The Cu has next to no moment.", "The remaining notes are on the crystal's structure and ground state.", "Another structure of this formula, one from Alexandria in space group I4_1/amd, lies 6 meV per atom below the crystal."]}, "run_times": {"this_property": ["Choice of a supercell: 3 s on 16 vCPUs (Intel Xeon).", "r²SCAN single point (4 atoms, 3,570 k-points): 54 s on 4 vCPUs (Intel Xeon 6975P-C).", "r²SCAN single point, 10 runs: from 20 s (4 atoms, 3,570 k-points) to 6.7 min (68 atoms, 210 k-points) on 16 vCPUs (AMD EPYC), summing to 26 min.", "r²SCAN relaxation in a fixed cell, 8 runs (68 atoms, 3×3×3 k-mesh): from 44 s (4 steps) to 80 s (5 steps) on 16 vCPUs (AMD EPYC), summing to 8.1 min.", "Together these used 9.3 vCPU-hours.", "Its runs, timed or not, include those on the perfect crystal, but not any shared ones behind its elements' energies and its competing phases."]}}